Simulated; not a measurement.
{"step": "Ni(EtCp)2* → Ni(EtCp)* + (EtCp)*", "covered_by": "Ni*, 12 in the cell, or 7.8 a nm²", "abbreviations": {"EtCp": "ethylcyclopentadienyl, C7H9"}, "face": "NiSi(111)", "about": "Part of a network of reactions for the thermal atomic layer deposition of NiSi on itself. The slab was cut from the crystal at rev-vdW-DF2's lattice (a = 5.156, b = 3.364, c = 5.600 Å), and is 8.2 Å thick, with its lowest 57% of atoms held and Ni and Si outermost. In rev-vdW-DF2 it had the lowest surface energy, by only 1 to 3%, of 39 endings of 9 low-index faces that aren't polar, each in its smallest cell, at chemical potentials midway between those of the film's equilibria with its two neighbouring solids. In rev-vdW-DF2's tests of this slab with Cl, CO and an adatom, a finer k-mesh than the energies' moved an energy of adsorption by up to 0.01 eV (0.8%), a wider cell (where the site was the same) by 0.009 eV (0.7%), and more held layers by 0.03 eV (2.3%), where the percentages are of those energies' mean size.", "method": "Plane-wave PAW DFT in our DFT code. rev-vdW-DF2 made the structures and vibrations, from starts that learned potentials proposed, and r²SCAN+rVV10, optB88-vdW and RPBE are single points on those structures. optB88-vdW is close kin to rev-vdW-DF2, so their agreement shows little. RPBE has no dispersion, so it binds large fragments too weakly, to the slab and to each other. A star marks what is adsorbed. Energies are electronic, with no zero-point energy unless they say so. PET-MAD ran with D3 dispersion. The slab is Ni56Si64, with its lowest 68 atoms held, in a cell of 1.54 nm² by 27.5 Å, with a dipole correction. Its k-mesh is 2×2 shifted for structures and 3×3 shifted for energies, which are extrapolated from a Gaussian smearing of 0.2 eV. Each energy had a search for lower electronic states. rev-vdW-DF2's also tested for a magnet, and the other methods have spin only where it found one. But r²SCAN+rVV10, which favours magnets, was tried with spin on this layer in any case. In a bond or a structure the slab's atoms are marked (s) and the layer's (l), and z is from the slab's highest atom under the layer alone. Atoms count as bonded within 1.22 times the sum of their covalent radii plus 0.1 Å, and hollows of different stacking aren't told apart. Wavenumbers are with the slab held still, so by the reduced mass the stretch of a bond to one of its atoms is too low, by up to about half where that atom is much the lighter. The layer is held still too, so the stretch of a heavy atom's bond to one of its light atoms can be several times too low. The layer serves as the surface. Its atoms stay near their places in the lowest arrangement found in which all touch the slab, and none of the slab's moves by over about 1.8 Å. Each energy is taken against that layer alone. Whatever the equation names is added to the whole layer. Whether such a layer would form, or last at a process's temperature, isn't tested here. Each reactant and product is at its lowest found, in a cell of its own with the whole layer. But Ni(EtCp)2* was sought by landing the free molecule, so a lower form may lie behind a barrier. A path may pass through such a form, and the values still count from the given one.", "the_layer_alone_in_rev-vdW-DF2": {"copies_by_their_bonds": {"Ni to 4 Ni and 4 Si": 4, "Ni to 1 Ni and 4 Si": 4, "Ni to 2 Ni and 3 Si": 4}, "contacts_of_bonding_length_between_copies": {"Ni–Ni": 12}, "it_rebuilds_the_face": "It moves atoms of the slab by up to about 1.1 Å."}, "search": "The learned potential PET-MAD began 32 scans, and refined the lowest. Another search began from a low pose of Ni(EtCp)2* that DFT had relaxed. DFT tried only the lowest few paths, and a lower one may exist. Moves between sites are taken to be faster than the step.", "known_errors": ["Against 15 barriers of small molecules on Ru, Rh, Ir and NiAl, derived from measurements (three are those of functionals that match molecular beams, one of them RPBE), the mean absolute error was 0.41 eV (46% of the mean size) in rev-vdW-DF2, 0.50 (55%) in r²SCAN+rVV10, 0.35 (39%) in optB88-vdW and 0.16 (18%) in RPBE. On average rev-vdW-DF2 put the 7 from the gas 0.56 eV (77%) too low, the 5 splittings on the surface 0.29 eV (31%) too low and the 3 recombinations 0.28 eV (22%) too high. In rev-vdW-DF2, 29 differences between them of over 0.2 eV (0.87 on average) were 58% off, and 86% had the right sign. So rev-vdW-DF2 missed our pass mark (0.2 eV and 25%, with differences under 50% off and 85% right in sign). RPBE met it. Trends between faces are barely tested. No measured case had a halogen, a precursor or a large ligand, or was on Mo or a silicide.", "In all 26 whole reactions that were checked against tabulated enthalpies (of metal halides, carbonyls and RuO₄), all four methods put the way from the gaseous precursor to the film too far uphill, by a mean 1.6 to 1.9 eV a molecule (47% to 57% of the mean size). Their spread doesn't show this error, and how it's shared among the steps is unknown.", "That check is of clean faces. Among spectators only two values were checked, water's binding among O on Ru and CO's barrier to burning among O on Rh (with 0.44 of a layer, against the measured 0.5), and the mean absolute error was 0.18 eV (20% of the mean size) in rev-vdW-DF2, 0.33 (37%) in r²SCAN+rVV10, 0.18 (21%) in optB88-vdW and 0.27 (30%) in RPBE. These are too few for a pass.", "A lower arrangement may exist. A fragment that is no step's reactant has seldom had such a start.", "Of 161 random states and tops on covered faces, a search twice as long from another seed found one lower by over 0.1 eV for 29 (18%), by 1.12 eV at most, and only a higher one for 25. It found one for 1 of the 2 that had none.", "In 14 random cases with no spin in the narrower cells, VASP's r²SCAN+rVV10 gave the saddles' heights over their two ends within 0.008 eV of this program's on average (1.0% of their mean size), and 0.04 eV at worst."], "outcome": "On the lowest proposed path DFT found no saddle, and its start relaxed straight to the products. The top is no stationary point: DFT relaxed it with its reacting coordinates held where PET-MAD's path was highest, and with springs on any other bond within the adsorbate that was about to part. Its distances from the slab were held too, as a first relaxation slid away from that point or was otherwise unsound.", "in_rev-vdW-DF2": {"apart": {"Ni(EtCp)2*": "Ni to 1 Ni and 2 Si; C to 1 Ni (×4)"}, "along_the_path": {"top": {"eV_against_the_top_on_the_structures_mesh": 0.0, "parting_Ni1–C12_Å": 2.06, "bonded": "Ni to 2 Ni and 1 Si; C to 1 Ni (×4); C to 1 Si; H to 1 Ni"}, "after": {"eV_against_the_top_on_the_structures_mesh": -2.06, "parting_Ni1–C12_Å": 3.38, "bonded": "Ni to 3 Ni and 2 Si; C to 1 Ni (×4); C to 1 Si"}}, "at_the_top": {"bonds_to_the_slab_Å": {"Ni1–Si(s)": [2.36], "Ni1–Ni(l)": [2.51], "Ni1–Ni(s)": [2.56], "C10–Ni(l)": [2.17], "C12–Si(s)": [2.33], "C14–Ni(l)": [2.04], "C16–Ni(l)": [2.24], "C32–Ni(l)": [2.2], "H33–Ni(l)": [1.73]}, "own_bonds_Å": {"C2–C6": 1.52, "C6–C9": 1.48, "C9–C10": 1.41, "Ni1–C12": 2.06, "C10–C12": 1.48, "C12–C14": 1.53, "C9–C16": 1.43, "C14–C16": 1.44, "C18–C22": 1.52, "Ni1–C25": 2.16, "C22–C25": 1.49, "Ni1–C26": 2.03, "C25–C26": 1.41, "Ni1–C28": 2.0, "C26–C28": 1.45, "Ni1–C30": 2.19, "C28–C30": 1.41, "Ni1–C32": 2.23, "C25–C32": 1.45, "C30–C32": 1.44}, "bader_charge_e": -0.47, "bader_charges_e": {"Ni1": 0.31, "C2": 0.02, "C6": 0.04, "C9": -0.0, "C10": -0.14, "C12": -0.23, "C14": -0.19, "C16": -0.11, "C18": 0.02, "C22": 0.06, "C25": -0.07, "C26": -0.11, "C28": -0.11, "C30": -0.08, "C32": -0.2}, "work_function_eV": {"the_layer_alone": 4.9, "with_it": 3.98}, "wavenumbers_cm-1": "51 52 54 62 83 97 102 117 131 139 155 166 182 200 216 226 234 252 265 295 332 361 397 409 420 523 556 562 570 613 618 682 709 724 752 761 770 783 824 829 846 862 869 889 896 965 975 980 989 997 1036 1041 1047 1053 1055 1059 1090 1148 1172 1196 1199 1216 1217 1237 1261 1285 1302 1325 1350 1355 1358 1363 1368 1381 1412 1435 1436 1439 1445 1453 1463 2518 2791 2886 2912 2927 2929 2931 2975 2988 2994 3002 3002 3006 3054 3071 3091 3112 3126", "structure_Å": "Ni1 0.00 0.00 1.85; C2 -1.64 5.49 3.01; H3 -1.90 6.56 3.09; H4 -1.29 5.15 4.00; H5 -0.80 5.41 2.31; C6 -2.84 4.69 2.53; H7 -3.18 5.08 1.55; H8 -3.72 4.85 3.19; C9 -2.62 3.23 2.37; C10 -1.37 2.57 2.42; H11 -0.51 3.03 2.91; C12 -1.62 1.11 2.49; H13 -1.46 0.71 3.51; C14 -3.10 0.94 2.20; H15 -3.61 0.07 2.61; C16 -3.67 2.27 2.22; H17 -4.72 2.50 2.35; C18 2.79 2.36 3.32; H19 2.51 2.33 4.38; H20 3.68 3.00 3.22; H21 1.98 2.83 2.75; C22 3.08 0.96 2.77; H23 3.92 0.51 3.34; H24 3.45 1.03 1.73; C25 1.93 0.02 2.82; C26 0.83 0.01 3.71; H27 0.60 0.79 4.43; C28 0.03 -1.17 3.47; H29 -0.87 -1.46 4.00; C30 0.71 -1.96 2.51; H31 0.39 -2.94 2.16; C32 1.86 -1.22 2.06; H33 2.84 -1.71 1.77; Si(s) -1.67 0.48 0.26; Ni(s) 0.52 0.13 -0.66; Ni(l) -0.17 2.20 0.66; Ni(l) -3.89 1.09 0.33; Ni(l) 2.55 -1.84 0.07"}}, "notes": ["Ni(EtCp)2* is bound differently on the clean face (C to 1 Si (×2)), so the two faces' values are of unlike states.", "The clean face's top is no saddle.", "The two faces' tops are bound in unlike ways, so their difference includes a change of path."], "doubts": ["Some of these results are doubtful; see the notes after them."], "notes_on_the_results": {"doubts": ["Ni(EtCp)2* has a ring that lies on the surface, and holds its Ni by only one carbon, so it's well on the way to splitting."]}, "run_times": ["a search for a fragment's layers with the learned potential PET-MAD (157 atoms): 8,563 s on 16 vCPUs (AMD EPYC).", "anneals by molecular dynamics, and relaxations with a learned potential, and not DFT (132 atoms): 110 s on one shared H100.", "relaxations with a learned potential, and not DFT (132 atoms): 2 s on one shared H100.", "rev-vdW-DF2 relaxation of a slab in our DFT code, 4 runs (132 atoms): 207 to 671 s each on 16 vCPUs (AMD EPYC, Intel Xeon).", "rev-vdW-DF2 single point on a slab in our DFT code, with a search for lower electronic states, 4 runs (132 to 165 atoms): 91 to 1,531 s each on 16 vCPUs (Intel Xeon).", "a search for a fragment's poses with the learned potential PET-MAD (165 atoms): 2,635 s on 16 vCPUs (Intel Xeon).", "a search for a step's saddles with the learned potential PET-MAD, 2 runs (165 atoms): 5,020 to 6,421 s each on 16 vCPUs (AMD EPYC).", "rev-vdW-DF2 search for a saddle and its ends in our DFT code, with the learned potential PET-MAD choosing the steps, 2 runs (165 atoms): 3,530 to 12,788 s each on 16 vCPUs (AMD EPYC, Intel Xeon).", "r²SCAN+rVV10 single point on a slab in our DFT code, with a search for lower electronic states, 2 runs (132 to 165 atoms): 255 to 562 s each on 16 vCPUs (AMD EPYC, Intel Xeon).", "optB88-vdW single point on a slab in our DFT code, with a search for lower electronic states, 2 runs (132 to 165 atoms): 164 to 203 s each on 16 vCPUs (Intel Xeon).", "RPBE single point on a slab in our DFT code, with a search for lower electronic states, 2 runs (132 to 165 atoms): 80 to 84 s each on 16 vCPUs (AMD EPYC).", "r²SCAN+rVV10 single point on a slab in our DFT code, with a search for lower electronic states, 2 runs (132 to 165 atoms): 396 to 563 s each on 32 vCPUs (AMD EPYC).", "rev-vdW-DF2 relaxation of a held top in our DFT code, with the learned potential PET-MAD choosing the steps, 2 runs (165 atoms): 387 to 848 s each on 16 vCPUs (Intel Xeon).", "rev-vdW-DF2 force constants of an adsorbate by finite differences in our DFT code, 6 runs (165 atoms): 1,444 to 2,806 s each on 16 vCPUs (Intel Xeon)."]}